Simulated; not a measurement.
{"formula": "CaLa5In3", "space_group": "P-62m", "property": "magnetic ground state among collinear orders", "method": {"name": "r²SCAN", "program": "dft", "known_error": "On metals with no moment on V to Ni or in an f shell in our tests, it told rightly whether a magnet has a net moment or is an antiferromagnet in 4 of 7, gave moments to 7 of 18 that have no magnetic order, and made weak magnets' moments several times too large. Its competing phases and elements may have used any of our builds. Put on one zero, their energies agreed within 0.13 meV per atom in nine of ten, but about one magnetic run in fifty ended in another state."}, "notes": ["The moments are spins alone, and a site's is that within a sphere whose radius is about 0.4 of its atom's shortest bond.", "A label such as La3 counts that element's sites, in the structure's order.", "The polarisation is averaged over about 0.1 eV."], "caution": "Some of these results are doubtful; see the notes after them.", "structure": {"cell": {"a": 9.834, "c": 7.078}, "sites": [["Ca", "2e", 0, 0, 0.2457], ["La", "3f", 0.3415, 0, 0], ["La", "3g", 0.6744, 0, 0.5], ["La", "4h", "1/3", "2/3", 0.2744], ["In", "3f", 0.6748, 0, 0], ["In", "3g", 0.3362, 0, 0.5]], "relaxed_in": "r²SCAN", "starting_structure": "a calculated one from the Alexandria database"}, "values": {"magnetic_order": "ferromagnetic", "kind_of_order_is_decided_in_this_method": true, "net_moment_μB_per_formula_unit": 1.95, "magnetisation_T": 0.077, "site_moments_μB": {"La3": 0.32, "La2": 0.15, "La1": 0.09, "In2": -0.06}, "spin_polarisation_at_fermi_level_percent": 45, "list_of_orders_from_another_structure_or_filling": [{"order": "parallel spins", "energy_meV_per_magnetic_atom": 0}, {"order": "spins opposed in half of the La–La pairs at 3.56 Å and none at 5.65 Å", "energy_meV_per_magnetic_atom": 9.5}, {"order": "spins opposed in half of the La–La pairs at 3.56 Å and 1/3 at 5.65 Å", "energy_meV_per_magnetic_atom": 12.8}, {"order": "spins opposed in half of the La–La pairs at 3.56 Å and all at 5.65 Å (0.2 μB on La)", "energy_meV_per_magnetic_atom": 13.3}]}, "ground_state": {"method": "r²SCAN", "program": "dft", "energy_above_hull_meV_per_atom": 0}, "notes_on_the_results": {"notes": ["By their coarse meshes of k-points, the list's energies can be several meV off.", "The runs in the list of orders had another structure, spin state or filling of the orbitals than the ground state, so their energies don't measure the coupling of its spins.", "The crystal's relaxation began in space group P6_3/mcm with 18 atoms in the primitive cell, and didn't keep that symmetry.", "DFT often gives a metal weak moments that the real one lacks, so this one's may not be real.", "This is the lowest state found from 13 collinear starts. The list's distances and energies, per magnetic atom, are from rougher runs with fewer k-points, on the structure to which parallel spins first relaxed. With the two compared states relaxed and with the full k-points, the best other state lies 9.8 meV per magnetic atom higher. The list leaves out further states, from +13.8 up. The atoms that count as magnetic here are 2/5 of the La.", "Parallel spins gain 42 meV per magnetic atom by a distortion that changes the crystal's symmetry, to which an opposed order led, and the comparison allows for that."]}}